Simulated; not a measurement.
{"formula": "AgZn2AlTe4", "space_group": "I-42m", "property": "point defect", "of": {"defect": "Zn on Al's site"}, "method": {"name": "HSE06 supercell at one k-point, with the atoms held where r²SCAN+rVV10 left them after a search in PBEsol, and corrected for its size", "program": "VASP 6.6.1, with our DFT code for the band gap and the permittivities, and pydefect 0.10.1 for the correction", "known_error": "This sort of defect wasn't checked systematically, but donors' levels deeper than 0.1 eV were 0.3 eV from measured ones on average, and anion vacancies' 0.5 eV."}, "notes": ["Charges from +1 to −1 were calculated, in a supercell of 48 atoms whose images lie 11.5 Å apart. There, at one mean-value k-point, away from Γ, VASP relaxed six defect structures with PBEsol, and then, with r²SCAN+rVV10, the best at each charge that the defect held. A relaxation stops, often at its first step in the second functional, once it is predicted to gain under 4 meV more in the first or 8 meV in the second, and that gain is counted. One that runs out of steps may have up to 50 meV left. The size correction (after Kumagai and Oba) uses a static permittivity of 10.0 to 10.1 by axis.", "Only the nearest neighbours are listed, so longer bonds may be left out.", "The remaining notes are on the crystal's structure and ground state.", "r²SCAN+rVV10 puts Cu's and Ag's filled d levels too high, so such a compound's gap is typically 0.6 to 1.1 eV too narrow, and can close.", "With spin–orbit coupling a gap in r²SCAN+rVV10 is usually too narrow, so it needn't be nearer the real one than the gap without."], "caution": "Some of these results are doubtful; see the notes after them.", "structure": {"cell": {"a": 6.202, "c": 12.129}, "sites": [["Ag", "2a", 0, 0, 0], ["Zn", "4d", 0, 0.5, 0.25], ["Al", "2b", 0, 0, 0.5], ["Te", "8i", 0.2406, 0.2406, 0.3719]], "relaxed_in": "r²SCAN+rVV10", "starting_structure": "a calculated one, made by putting other elements into a structure from the Materials Project or the Crystallography Open Database and relaxing it with the learned potential PET-OMat"}, "values": {"host_band_gap_eV": 2.08, "stable_charges": [0, -1], "transition_levels": [{"charges": "0/-1", "above_valence_band_eV": null, "below_conduction_band_eV": null}]}, "ground_state": {"method": "r²SCAN+rVV10", "program": "our DFT code", "energy_above_hull_meV_per_atom": 5, "magnetic_order": "none"}, "notes_on_the_results": {"notes": ["VASP then ran HSE06 on two of the defect's structures and on the perfect cell, with the atoms held. Those are the states that were stable in r²SCAN or might become so, and the hybrid hasn't tested any other charge. The valence-band top is the perfect cell's highest level, moved by r²SCAN's step from its k-point to the true top, and the gap of 2.1 eV is HSE06's by our DFT code. These values leave out spin–orbit coupling, which narrows the ground state's gap by 0.22 eV.", "A carrier is widely spread in the hybrid. In so small a cell its exchange with itself and the size correction then make its level too deep, so that isn't settled. In our tests such acceptors came out 0.15 to 0.35 eV deeper than measured.", "As the Fermi level rises through the gap, the defect's charge goes from 0 to −1. (0/−1) isn't settled, and came out 0.21 eV above the valence-band top and 1.87 eV below the conduction-band bottom. No positive state was found to be stable in the gap.", "Counting from the valence-band top, the study from r²SCAN+rVV10's energies, in the same gap, has (0/−1) shallow, about 0.052 eV from the valence-band top by a hydrogen-like model.", "At a charge of −1, it has 4 Te at 2.60 Å, where Al had 4 Te at 2.62 Å. At a charge of 0, with one unpaired electron and 35% of the atoms' spin on four Te, it has 4 Te at 2.59 to 2.63 Å, where Al had 4 Te at 2.62 Å.", "At a charge of 0 a carrier has a wide orbital, which in so small a cell gains up to 0.09 eV too much by exchange with itself, so it may be bound that much less."]}, "run_times": {"this_property": ["Our DFT code, r²SCAN single point, 2 runs (8 atoms): 8 s (36 k-points) and 14 s (200 k-points) on 4 vCPUs (Intel Xeon 6975P-C).", "Our DFT code, r²SCAN single point with band energies, 3 runs (8 atoms): from 8 s (36 k-points, bands at 13 k-points) to 22 s (36 k-points, bands at 49 k-points) on 4 vCPUs, summing to 38 s.", "Our DFT code, HSE06 single point with band energies (8 atoms, 75 k-points, bands at 2 k-points): 61 s on 16 vCPUs (Intel Xeon).", "Our DFT code, r²SCAN DFPT Γ-point phonons, permittivity and Born charges with their ground state (8 atoms, 75 k-points, 7×7×7 k-mesh for the density and further k-points of its own for the field's response): 3.4 min on 4 vCPUs (Intel Xeon 6975P-C).", "pydefect, finite-size charge corrections, 6 runs: 2 to 3 s each on 4 vCPUs, summing to 13 s.", "Its runs, timed or not, include those on the perfect crystal, and the semilocal search for the defect's structures."]}}